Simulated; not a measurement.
{"formula": "C6H4O2NBr", "space_group": "P-1", "property": "spin–orbit splittings at the band edges", "method": {"name": "r²SCAN with spin–orbit coupling", "program": "dft", "known_error": "In our tests on 11 semiconductors with no atom heavier than tellurium, r²SCAN's split-off energies were typically 5% under the measured ones (in Carrier and Wei, arXiv:cond-mat/0403409), while its gaps are usually too narrow, and its spin splittings have had only one test against measurement (Sakano et al., arXiv:1205.3005)."}, "notes": ["The bands, and so the gap, were made self-consistent with spin–orbit coupling, with no atom moved.", "The crystal has an inversion, which with time reversal keeps every level twofold, so no band's spins are split.", "Coordinates of k are in the reciprocal axes of the conventional cell.", "The remaining notes are on the crystal's structure and ground state.", "In a crystal of molecules, the gap in r²SCAN+rVV10 was typically 35 to 45% narrower than by G₀W₀ in our tests."], "values": {"r²SCAN_gap_without_the_coupling_eV": 2.52, "r²SCAN_gap_with_the_coupling_eV": 2.51, "valence_top_at": "zone-boundary point k = (0.5, −0.5, 0)", "conduction_bottom_at": "near k = (0.33, 0.25, 0.37)", "valence_spin_splitting_meV": 0, "valence_spin_splitting_coefficient_α_eV_Å": 0, "conduction_spin_splitting_meV": 0, "conduction_spin_splitting_coefficient_α_eV_Å": 0}, "structure": {"cell": {"a": 6.24, "b": 7.248, "c": 7.65, "alpha": 66.01, "beta": 88.19, "gamma": 89.33}, "sites": [["C", "2i", 0.0543, 0.173, 0.2046], ["C", "2i", 0.0901, 0.6792, 0.1712], ["C", "2i", 0.1149, 0.2423, 0.8739], ["C", "2i", 0.1515, 0.7488, 0.8396], ["C", "2i", 0.1896, 0.1686, 0.0592], ["C", "2i", 0.2244, 0.674, 0.0259], ["H", "2i", 0.1092, 0.1174, 0.3497], ["H", "2i", 0.1425, 0.6229, 0.317], ["H", "2i", 0.349, 0.1056, 0.0898], ["H", "2i", 0.3844, 0.6129, 0.0581], ["O", "2i", 0.1826, 0.2877, 0.561], ["O", "2i", 0.4418, 0.181, 0.7588], ["N", "2i", 0.2555, 0.2365, 0.7211], ["Br", "2i", 0.3398, 0.7488, 0.6409]], "relaxed_in": "r²SCAN+rVV10", "starting_structure": "a measured one from the Crystallography Open Database"}, "ground_state": {"method": "r²SCAN+rVV10", "program": "dft", "energy_above_hull_meV_per_atom": 504, "magnetic_order": "none"}, "notes_on_the_results": {"notes": ["Without the coupling, neither edge is a threefold level that lies clear of the other bands, so no split-off energy is given.", "The remaining notes are on the crystal's structure and ground state.", "Another structure of this formula, a measured one (COD 8105170) in space group P2_1/c, made of separate C₆H₄O₂NBr molecules whose atoms are bonded differently, lies 230 meV per atom below the crystal."]}, "run_times": {"this_property": ["r²SCAN single point, 2 runs (28 atoms): 5 s (36 k-points) and 9 s (120 k-points) on 16 vCPUs (AMD EPYC).", "r²SCAN single point with band energies, 3 runs (28 atoms, 36 k-points): from 6 s (bands at 15 k-points) to 13 s (bands at 141 k-points) on 16 vCPUs (AMD EPYC), summing to 28 s.", "r²SCAN+SOC single point with band energies (28 atoms, 36 k-points, with a search for the band edges over many further k-points): 17 s on 16 vCPUs (AMD EPYC).", "Together these used 16 vCPU-minutes."]}}